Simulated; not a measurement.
{"formula": "La3RuIn", "space_group": "P6_3/mmc", "property": "Bader charges", "method": {"name": "r²SCAN, with Bader's analysis of the density", "program": "our DFT code", "known_error": "In our tests on over 100 crystals, our DFT code's and VASP's mean charges of an element differed by 0.01 e in the median, and by about 0.3 e at most, in perchlorates, where our DFT code's match a calculation with all the electrons."}, "notes": ["A Bader charge is not an oxidation state: in a salt it's usually smaller, and in an alloy it also counts how the atoms share the space.", "Our own script averages the atoms' charges, and gives any maximum of the density on a bond between two like atoms of a non-metal or metalloid to those atoms.", "Electrons between the atoms, as in an electride, count as an atom's unless the density has a maximum there."], "values": {"mean_charges_e": {"La": 1.04, "Ru": -1.41, "In": -1.7}, "mean_basin_volumes_Å3": {"La": 26.8, "Ru": 24.5, "In": 45.8}}, "structure": {"cell": {"a": 7.632, "c": 5.97}, "sites": [["La", "6h", 0.8205, 0.641, 0.25], ["Ru", "2a", 0, 0, 0], ["In", "2c", "1/3", "2/3", 0.25]], "relaxed_in": "r²SCAN", "starting_structure": "a calculated one from the Open Quantum Materials Database"}, "ground_state": {"method": "r²SCAN", "program": "our DFT code", "energy_above_hull_meV_per_atom": 0, "magnetic_order": "none"}, "run_times": {"this_property": ["Our DFT code, r²SCAN single point with Bader charges (10 atoms, 441 k-points): 38 s on 4 vCPUs (AMD EPYC)."]}}